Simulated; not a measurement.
{"formula": "ZrSnS3", "space_group": "Pnma", "property": "a first look at the phonon spectrum and its stability", "method": {"name": "harmonic phonons in a learned potential, starting from the crystal as relaxed in r²SCAN+rVV10", "program": "the learned potential PET-MAD", "settings": {"potential": "PET-MAD"}, "run_in": "PET-MAD", "by_quantity": ["highest phonon at Γ without LO–TO splitting: PET-MAD, harmonic, on a structure that the potential relaxed and DFT didn't"], "in_general": "The potential, and not DFT, relaxes the crystal. Force constants come from moving each atom in a supercell. A potential has no electric fields or spins, so the LO–TO splitting is missing. In PET-MAD, 14 of 217 non-magnetic crystals known at room temperature have imaginary modes, and nine in ten of the stable ones' entropies lie within 8% of measured ones (CRC Handbook; Robie and Hemingway, 1995). The potential gives the forces, and no DFT is run. Our own scripts relax the crystal, and find the force constants and frequencies at the calculated wavevectors. phonopy interpolates, and the scripts sum over its modes.", "caveats": ["The potential has no electric fields, so a polar insulator's LO–TO splitting is missing, and the top of its spectrum may be too low. PET-MAD learned no dispersion forces, so the low modes that move whole layers, chains or molecules are unsure."]}, "notes": ["Harmonic phonons in the learned potential PET-MAD, which learned r²SCAN, from moving each atom in a supercell at least 7 Å across. The potential itself relaxed the crystal, to 25.12 Å³ per atom, and every value here is for that structure, which DFT didn't relax. The potential has no electric fields, so a polar insulator's LO–TO splitting is missing, and the top of its spectrum may be too low. PET-MAD learned no dispersion forces, so the low modes that move whole layers, chains or molecules are unsure.", "Dispersion: every mode's frequency in cm⁻¹ along three lines from Γ, in the reciprocal axes of the conventional cell, up to the wave that doubles the primitive cell. A point with * is interpolated. On a superlattice under 10 Å across, a low mode with * can be off by half or more, as one was in HfVGe."], "caution": "Some of these results are doubtful; see the notes after them.", "values": {"has_no_imaginary_phonon_by_a_learned_potential": null, "lowest_optical_phonon_at_Γ_(negative_if_imaginary)_by_a_learned_potential_in_cm⁻¹": 29, "highest_phonon_at_Γ_without_the_LO_shift_by_a_learned_potential_in_cm⁻¹": 335, "lowest_phonon_among_the_waves_that_double_the_cell_(negative_if_imaginary)_by_a_learned_potential_in_cm⁻¹": 19, "most_imaginary_phonon_(negative_or_0_if_there_is_none)_by_a_learned_potential_in_cm⁻¹": null, "top_of_the_phonon_spectrum_by_a_learned_potential_in_cm⁻¹": 346, "mean_phonon_frequency_by_a_learned_potential_in_cm⁻¹": null, "ratio_of_the_lowest_phonon_gap's_upper_edge_to_its_lower_(1_if_there_is_no_gap)_by_a_learned_potential": null, "zero-point_energy_by_a_learned_potential_in_meV_per_atom": null, "vibrational_entropy_at_298_K_by_a_learned_potential_in_J/(K·mol_of_atoms)": null, "harmonic_heat_capacity_at_298_K_by_a_learned_potential_in_J/(K·mol_of_atoms)": null}, "structure": {"cell": {"a": 9.303, "b": 3.728, "c": 13.83}, "sites": [["Zr", "4c", 0.1622, 0.25, 0.0484], ["Sn", "4c", 0.0445, 0.25, 0.6715], ["S", "4c", 0.0113, 0.25, 0.8921], ["S", "4c", 0.1702, 0.25, 0.4928], ["S", "4c", 0.2719, 0.25, 0.2167]], "relaxed_in": "r²SCAN+rVV10", "starting_structure": "a measured one from the Crystallography Open Database"}, "notes_on_the_results": {"notes": ["Stability: not settled. Although no mode is imaginary at the wavevectors that were calculated, the interpolation makes 0.6% of the modes between them imaginary, down to 23i cm⁻¹.", "At Γ the optical modes are at 29, 29, 33, 36, 41, 47, 49, 52, 61, 63, 66, 71, 75, 76, 83, 89, 90, 125, 127, 160, 164, 170, 172, 195, 196, 206, 212, 218, 224, 226, 226, 227, 227, 237, 237, 237, 244, 245, 249, 252, 255, 261, 265, 267, 278, 285, 286, 296, 297, 307, 308, 311, 322, 323, 325, 332 and 335 cm⁻¹. The whole spectrum's top is 346 cm⁻¹.", "On the zone's boundary, where a wave doubles the cell, the lowest mode at each point is 19 cm⁻¹ at q = (0, 0, 1/2), 22 cm⁻¹ at q = (1/2, 0, 0), 24 cm⁻¹ at q = (1/2, 0, 1/2), 49 cm⁻¹ at q = (0, 1/2, 1/2), 49 cm⁻¹ at q = (0, 1/2, 0), 50 cm⁻¹ at q = (1/2, 1/2, 0) and 50 cm⁻¹ at q = (1/2, 1/2, 1/2). The softest has 39% of its kinetic energy on Sn, 30% on Zr and 30% on S, and moves the atoms mostly along b. Here q is in the reciprocal axes of the conventional cell.", "The following don't count as values, since they need every mode to be real, which is in doubt. With every imaginary mode, which is 0.6% of all, taken as a real one of the same size, the sums over the zone give a mean frequency of 189 cm⁻¹, a zero-point energy of 35.2 meV per atom, and at 298 K an entropy of 33.4 and a heat capacity of 22.9 J/(K·mol of atoms).", "Along (ζ, 0, 0), ζ = 0: 0 (×3), 29, 29, 33, 36, 41, 47, 49, 52, 61, 63, 66, 71, 75, 76, 83, 89, 90, 125, 127, 160, 164, 170, 172, 195, 196, 206, 212, 218, 224, 226, 226, 227, 227, 237, 237, 237, 244, 245, 249, 252, 255, 261, 265, 267, 278, 285, 286, 296, 297, 307, 308, 311, 322, 323, 325, 332, 335; ζ = 1/4*: 16i, 17, 19, 26, 31, 32, 39, 40, 48, 50, 51, 58, 62, 65, 75, 75, 76, 82, 89, 89, 123, 128, 160, 162, 172, 173, 193, 194, 208, 213, 217, 221, 225, 227, 227, 227, 238, 238, 244, 244, 244, 253, 254, 256, 267, 269, 274, 278, 285, 291, 294, 298, 304, 308, 319, 320, 320, 325, 332, 345; ζ = 1/2: 22 (×2), 28 (×2), 31 (×2), 39 (×2), 48 (×2), 54 (×2), 64 (×2), 76 (×2), 78 (×2), 89 (×2), 126 (×2), 160 (×2), 174 (×2), 191 (×2), 214 (×2), 216 (×2), 226 (×2), 227 (×2), 240 (×2), 243 (×2), 251 (×2), 256 (×2), 270 (×2), 278 (×2), 289 (×2), 294 (×2), 312 (×2), 322 (×2), 328 (×2), 336 (×2).", "Along (0, ζ, 0), ζ = 0: as above; ζ = 1/4*: 14, 21, 26, 30, 37, 43, 60, 64, 65, 71, 72, 73, 90, 91, 97, 98, 111, 115, 140, 143, 158, 161, 161, 163, 199, 200, 206, 212, 215, 219, 222, 227, 229, 229, 231, 238, 241, 241, 243, 244, 250, 251 (×2), 254, 268 (×2), 273, 277, 284, 285, 288, 291, 294, 296, 297, 307, 310, 312 (×2), 315; ζ = 1/2: 49 (×2), 52 (×2), 68 (×2), 73 (×2), 80 (×4), 92 (×2), 92 (×2), 124 (×2), 126 (×2), 178 (×2), 180 (×2), 199 (×4), 213 (×2), 222 (×2), 237 (×2), 237 (×2), 241 (×2), 242 (×2), 251 (×2), 260 (×2), 268 (×2), 273 (×2), 280 (×2), 284 (×2), 299 (×2), 306 (×2), 323 (×2), 325 (×2).", "Along (0, 0, ζ), ζ = 0: as above; ζ = 1/4*: 10, 11, 15, 26 (×2), 32, 36, 39, 49, 49, 52, 57, 67, 67, 72, 75, 76, 81, 89, 90, 126, 128, 160, 163, 170, 172, 195, 196, 207, 212, 218, 223, 226, 226, 227, 227, 237, 237, 241, 244, 245, 249, 252, 255, 261, 264, 269, 275, 286, 286, 297, 297, 307, 310, 313, 323, 323, 327, 331, 334; ζ = 1/2: 19 (×2), 19 (×2), 27 (×2), 37 (×2), 51 (×2), 53 (×2), 69 (×2), 76 (×2), 76 (×2), 89 (×2), 127 (×2), 162 (×2), 171 (×2), 196 (×2), 210 (×2), 221 (×2), 226 (×2), 227 (×2), 237 (×2), 244 (×2), 247 (×2), 253 (×2), 262 (×2), 272 (×2), 286 (×2), 297 (×2), 309 (×2), 322 (×2), 325 (×2), 331 (×2)."], "on_the_method": {"caveats": ["Stability: not settled.", "The following don't count as values, since they need every mode to be real, which is in doubt. With every imaginary mode, which is 0.6% of all, taken as a real one of the same size, the sums over the zone give a mean frequency of 189 cm⁻¹, a zero-point energy of 35.2 meV per atom, and at 298 K an entropy of 33.4 and a heat capacity of 22.9 J/(K·mol of atoms)."]}}, "run_times": {"this_calculation": ["The learned potential PET-MAD, relaxation, and finite-displacement phonons in a supercell (160 atoms, 120 displacements): 60 s on 4 vCPUs (AMD EPYC).", "phonopy, phonon spectrum and thermal properties from given force constants (20 atoms): 2 s on 4 vCPUs (AMD EPYC).", "phonopy, phonon dispersion from given force constants (20 atoms): 1 s on 4 vCPUs (AMD EPYC).", "Together these used 4.2 vCPU-minutes."]}}